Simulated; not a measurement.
{"formula": "Ta3Sb", "space_group": "Pm-3n", "property": "vacancy", "of": {"defect": "Sb vacancy", "ends_as": "Ta on Sb's site beside a vacancy of Ta", "charge": 0}, "method": {"name": "r²SCAN supercell, relaxed in a fixed cell", "program": "dft", "known_error": "In 25 pure metals the vacancy's energy was 0.3 eV from the measured one on average and up to 1.1 eV off; no alloy or metallic compound was checked, and of magnetic compounds only two oxides, whose O vacancies were 0.3 and 0.9 eV too high."}, "notes": ["It is in a supercell of 64 atoms that repeats every 10.5 Å.", "In the compound the chemical potential of Sb is at most its element's, and wherever it is lower, the vacancy costs less by as much.", "The values leave out spin–orbit coupling."], "values": {"formation_energy_with_its_atom_put_in_its_element_eV": 3.39, "the_same_with_no_atom_moved_eV": 5.29, "element_as": "rhombohedral Sb (space group R-3m)", "change_of_net_moment_muB": 0.0}, "structure": {"cell": {"a": 5.27}, "sites": [["Ta", "6c", 0.25, 0, 0.5], ["Sb", "2a", 0, 0, 0]], "relaxed_in": "r²SCAN", "starting_structure": "a measured one from the Crystallography Open Database"}, "ground_state": {"method": "r²SCAN", "program": "dft", "energy_above_hull_meV_per_atom": 0, "magnetic_order": "none"}, "notes_on_the_results": {"notes": ["Relaxing moves the nearest atoms: 12 Ta by up to 2.89 Å inwards. One Ta atom moves into the empty site and leaves its own, so the defect is an antisite beside a vacancy of Ta. The distances that shorten by 0.4 Å or more, to under 3.6 Å, are 1 Ta–Ta from 5.27 to 2.92 Å, 4 Ta–Ta from 4.93 to 2.94 Å and 1 Ta–Ta from 5.89 to 3.00 Å.", "A learned potential (PET-OMat) gave DFT its first guess. It also pushed the atoms around this vacancy to look for other minima, and the lowest that it reached in that way led DFT to the form that counts. Such a search can miss a still lower one. Also relaxed: the same site from the undistorted crystal, 1.82 eV higher (its largest move is Ta's 0.04 Å). That comparison is only on the relaxation's coarser k-points."]}, "run_times": {"this_property": ["The learned potential PET-OMat, relaxations of a supercell with a vacancy (63 atoms, 1 defect position): 23 s on 16 vCPUs (Intel Xeon).", "r²SCAN relaxation in a fixed cell, 3 runs (3×3×3 k-mesh): from 30 s to 2.4 min (both of those: 63 atoms, 5 steps) on 16 vCPUs, summing to 4.6 min.", "r²SCAN single point, 6 runs (63 atoms): from 16 s (3×3×3 k-mesh) to 4.3 min (128 k-points) on 16 vCPUs (AMD EPYC), summing to 12 min.", "r²SCAN single point, 2 runs (8 atoms): 9 s (6×6×6 k-mesh) and 14 s (1,024 k-points) on 4 vCPUs (AMD EPYC).", "Together these used 4.4 vCPU-hours.", "Its runs, timed or not, include those on the perfect crystal, but not any shared ones behind its element's energy."]}}